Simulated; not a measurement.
{"material": "amorphous Sc₀.₈Si₀.₂O₁.₆ on 4H-SiC", "family": "amorphous insulators on GaN and silicon carbide", "design": {"channel": "4H-SiC", "host": "Sc", "guest": "Si", "share": 0.2, "nitrogen": 0}, "what": "one periodic stack of amorphous Sc₀.₈Si₀.₂O₁.₆ and 4H-SiC(0001), with two interfaces", "formula": "Sc32C120H24O76Si128", "method": "Quenched from the melt with the learned potential PET-MAD, and partly relaxed in r²SCAN with the channel's inner planes held. The barriers use this stack's line-up, HSE06 edges for the channel, and dielectric-dependent PBE0 edges for the vibrating glass. The channel is two mirrored halves, whose backs are capped with hydrogen and face each other across a gap.", "check_against_measurements": {"summary": "Barriers for holes were compared with 18 photoemission values from three groups, mostly of simple oxides on GaN. A change of insulator within one group's values was 0.63 eV off, against 1.03 eV for predicting no change, but among the metal oxides alone it was hardly better than predicting no change. Barriers for electrons failed the same check (1.6 eV off, no better than no change), and oxynitrides, the interface's own dipole and the other properties are unchecked.", "properties": {"barrier for holes": {"bar": "missed, with an error in a change of 0.63 eV, where 0.5 was allowed and predicting no change gives 1.03", "least_change_taken_as_resolved": "0.65 eV"}}, "failed": {"barrier for electrons": "an error in a change of 1.63 eV, against a bar of 0.50 and 1.60 for predicting no change"}}, "known_limit": "Against 12 measured cases on GaN and SiC, ten of this method's conduction edges were within about 0.8 eV, as often high as low. MgO's was about 3 eV too low, and that of an oxide of Al and Ti 1.5 eV too high. So a change in the barrier for electrons between insulators was no better than predicting none.", "caveats": ["By our own rule, a cell is partly crystallised if its cations' strongest Bragg peak is over half a perfect crystal's. Glassy ones have 0.15 to 0.4 of it, and some lie between.", "The hybrid's gaps of these glasses can miss those of real films by about 2 eV either way. Silica's is 9.9 eV against a measured 8.9 (Afanas'ev and Stesmans, 2000), and MgO's barriers on GaN are 2.3 eV for holes and 0.1 for electrons, against a measured 1.2 and 2.8 (Supardan and colleagues, 2019)."], "quench_ps": 13.8, "partly_crystallised": false, "strongest_bragg_peak_of_the_cations": 0.289, "barriers_ev": {"electrons": 1.257, "holes": 2.09}, "r2scan_gap_at_one_k_point_ev": 2.666, "largest_force_left_ev_angstrom": 0.057, "structure_from_learned_potential": {"lattice_angstrom": [[9.228, 5.328, 0.0], [-9.228, 5.328, 0.0], [0.0, 0.0, 44.482]], "sites_fractional": [["Si", 0.9999, 0.5026, 0.6136], ["Si", 0.1658, 0.8394, 0.6167], ["Si", 0.0089, 0.011, 0.6178], ["Si", 0.1685, 0.3361, 0.6159], ["Si", 0.3281, 0.6688, 0.6162], ["Si", 0.3369, 0.1695, 0.6164], ["Si", 0.498, 0.5051, 0.6176], ["Si", 0.6744, 0.8368, 0.6175], ["Si", 0.5043, 0.0038, 0.6161], ["Si", 0.6701, 0.3402, 0.6159], ["Si", 0.8374, 0.6718, 0.6137], ["Si", 0.836, 0.1708, 0.6162], ["C", 0.1648, 0.6715, 0.6015], ["C", 0.3363, 0.0024, 0.6022], ["C", 0.1727, 0.1727, 0.6015], ["C", 0.3334, 0.5042, 0.6023], ["C", 0.5032, 0.8346, 0.6037], ["C", 0.5024, 0.339, 0.6033], ["C", 0.6671, 0.6684, 0.6026], ["C", 0.8372, 0.0044, 0.6029], ["C", 0.6691, 0.1719, 0.6024], ["C", 0.8342, 0.503, 0.6003], ["C", 0.0016, 0.8406, 0.6019], ["C", 0.002, 0.3362, 0.6017], ["Si", 0.1663, 0.6677, 0.5592], ["Si", 0.3335, 0.0003, 0.5597], ["Si", 0.1676, 0.1675, 0.5595], ["Si", 0.3334, 0.5005, 0.5597], ["Si", 0.5007, 0.8334, 0.5601], ["Si", 0.5002, 0.3344, 0.56], ["Si", 0.6662, 0.6669, 0.5597], ["Si", 0.8341, 0.0005, 0.56], ["Si", 0.667, 0.1677, 0.5596], ["Si", 0.8332, 0.5002, 0.5585], ["Si", 0.0006, 0.8351, 0.5595], ["Si", 0.0003, 0.3334, 0.5592], ["C", 0.1667, 0.5, 0.5454], ["C", 0.3333, 0.8333, 0.5454], ["C", 0.1667, 1.0, 0.5454], ["C", 0.3333, 0.3333, 0.5454], ["C", 0.5, 0.6667, 0.5454], ["C", 0.5, 0.1667, 0.5454], ["C", 0.6667, 0.5, 0.5454], ["C", 0.8333, 0.8333, 0.5454], ["C", 0.6667, 1.0, 0.5454], ["C", 0.8333, 0.3333, 0.5454], ["C", 0.0, 0.6667, 0.5454], ["C", 0.0, 0.1667, 0.5454], ["Si", 0.1667, 0.5, 0.5029], ["Si", 0.3333, 0.8333, 0.5029], ["Si", 0.1667, 1.0, 0.5029], ["Si", 0.3333, 0.3333, 0.5029], ["Si", 0.5, 0.6667, 0.5029], ["Si", 0.5, 0.1667, 0.5029], ["Si", 0.6667, 0.5, 0.5029], ["Si", 0.8333, 0.8333, 0.5029], ["Si", 0.6667, 1.0, 0.5029], ["Si", 0.8333, 0.3333, 0.5029], ["Si", 0.0, 0.6667, 0.5029], ["Si", 0.0, 0.1667, 0.5029], ["C", 0.1667, 0.6667, 0.4887], ["C", 0.3333, 0.0, 0.4887], ["C", 0.1667, 0.1667, 0.4887], ["C", 0.3333, 0.5, 0.4887], ["C", 0.5, 0.8333, 0.4887], ["C", 0.5, 0.3333, 0.4887], ["C", 0.6667, 0.6667, 0.4887], ["C", 0.8333, 0.0, 0.4887], ["C", 0.6667, 0.1667, 0.4887], ["C", 0.8333, 0.5, 0.4887], ["C", 0.0, 0.8333, 0.4887], ["C", 0.0, 0.3333, 0.4887], ["Si", 0.1667, 0.6667, 0.4462], ["Si", 0.3333, 0.0, 0.4462], ["Si", 0.1667, 0.1667, 0.4462], ["Si", 0.3333, 0.5, 0.4462], ["Si", 0.5, 0.8333, 0.4462], ["Si", 0.5, 0.3333, 0.4462], ["Si", 0.6667, 0.6667, 0.4462], ["Si", 0.8333, 0.0, 0.4462], ["Si", 0.6667, 0.1667, 0.4462], ["Si", 0.8333, 0.5, 0.4462], ["Si", 0.0, 0.8333, 0.4462], ["Si", 0.0, 0.3333, 0.4462], ["C", 1.0, 0.5, 0.4322], ["C", 0.1667, 0.8333, 0.4322], ["C", 0.0, 0.0, 0.4322], ["C", 0.1667, 0.3333, 0.4322], ["C", 0.3333, 0.6667, 0.4322], ["C", 0.3333, 0.1667, 0.4322], ["C", 0.5, 0.5, 0.4322], ["C", 0.6667, 0.8333, 0.4322], ["C", 0.5, 1.0, 0.4322], ["C", 0.6667, 0.3333, 0.4322], ["C", 0.8333, 0.6667, 0.4322], ["C", 0.8333, 0.1667, 0.4322], ["Si", 1.0, 0.5, 0.3897], ["Si", 0.1667, 0.8333, 0.3897], ["Si", 0.0, 0.0, 0.3897], ["Si", 0.1667, 0.3333, 0.3897], ["Si", 0.3333, 0.6667, 0.3897], ["Si", 0.3333, 0.1667, 0.3897], ["Si", 0.5, 0.5, 0.3897], ["Si", 0.6667, 0.8333, 0.3897], ["Si", 0.5, 1.0, 0.3897], ["Si", 0.6667, 0.3333, 0.3897], ["Si", 0.8333, 0.6667, 0.3897], ["Si", 0.8333, 0.1667, 0.3897], ["C", 0.1667, 0.6667, 0.3755], ["C", 0.3333, 0.0, 0.3755], ["C", 0.1667, 0.1667, 0.3755], ["C", 0.3333, 0.5, 0.3755], ["C", 0.5, 0.8333, 0.3755], ["C", 0.5, 0.3333, 0.3755], ["C", 0.6667, 0.6667, 0.3755], ["C", 0.8333, 0.0, 0.3755], ["C", 0.6667, 0.1667, 0.3755], ["C", 0.8333, 0.5, 0.3755], ["C", 0.0, 0.8333, 0.3755], ["C", 0.0, 0.3333, 0.3755], ["H", 0.1667, 0.6667, 0.3514], ["H", 0.3333, 0.0, 0.3514], ["H", 0.1667, 0.1667, 0.3514], ["H", 0.3333, 0.5, 0.3514], ["H", 0.5, 0.8333, 0.3514], ["H", 0.5, 0.3333, 0.3514], ["H", 0.6667, 0.6667, 0.3514], ["H", 0.8333, 0.0, 0.3514], ["H", 0.6667, 0.1667, 0.3514], ["H", 0.8333, 0.5, 0.3514], ["H", 0.0, 0.8333, 0.3514], ["H", 0.0, 0.3333, 0.3514], ["Si", 0.9955, 0.4985, 0.9994], ["Si", 0.1642, 0.8334, 0.9993], ["Si", 0.0002, 0.0021, 0.9987], ["Si", 0.1603, 0.3303, 0.9994], ["Si", 0.3306, 0.6651, 0.0012], ["Si", 0.3307, 0.1661, 0.9991], ["Si", 0.4962, 0.4981, 0.0012], ["Si", 0.6606, 0.8297, 0.9997], ["Si", 0.4972, 0.0, 0.9989], ["Si", 0.6622, 0.3316, 0.0002], ["Si", 0.8318, 0.6695, 0.0001], ["Si", 0.8254, 0.1659, 0.998], ["C", 0.1637, 0.6656, 0.0133], ["C", 0.3304, 0.999, 0.0134], ["C", 0.1642, 0.1668, 0.014], ["C", 0.3283, 0.4973, 0.0143], ["C", 0.4969, 0.8328, 0.0142], ["C", 0.4971, 0.3325, 0.014], ["C", 0.6642, 0.666, 0.0144], ["C", 0.8297, 0.9991, 0.0118], ["C", 0.6629, 0.166, 0.0142], ["C", 0.8304, 0.5005, 0.0136], ["C", 0.9988, 0.8351, 0.0138], ["C", 0.9945, 0.3314, 0.0134], ["Si", 0.1662, 0.6665, 0.0564], ["Si", 0.3328, 0.9999, 0.0561], ["Si", 0.1661, 0.1665, 0.0563], ["Si", 0.3322, 0.4992, 0.0568], ["Si", 0.4996, 0.8335, 0.0566], ["Si", 0.4994, 0.3329, 0.0566], ["Si", 0.6665, 0.6668, 0.0568], ["Si", 0.8327, 0.0, 0.0557], ["Si", 0.6662, 0.1666, 0.0564], ["Si", 0.8328, 0.4999, 0.0564], ["Si", 0.0002, 0.8341, 0.0564], ["Si", 0.9987, 0.3327, 0.0561], ["C", 0.1667, 0.5, 0.0706], ["C", 0.3333, 0.8333, 0.0706], ["C", 0.1667, 1.0, 0.0706], ["C", 0.3333, 0.3333, 0.0706], ["C", 0.5, 0.6667, 0.0706], ["C", 0.5, 0.1667, 0.0706], ["C", 0.6667, 0.5, 0.0706], ["C", 0.8333, 0.8333, 0.0706], ["C", 0.6667, 1.0, 0.0706], ["C", 0.8333, 0.3333, 0.0706], ["C", 0.0, 0.6667, 0.0706], ["C", 0.0, 0.1667, 0.0706], ["Si", 0.1667, 0.5, 0.1132], ["Si", 0.3333, 0.8333, 0.1132], ["Si", 0.1667, 1.0, 0.1132], ["Si", 0.3333, 0.3333, 0.1132], ["Si", 0.5, 0.6667, 0.1132], ["Si", 0.5, 0.1667, 0.1132], ["Si", 0.6667, 0.5, 0.1132], ["Si", 0.8333, 0.8333, 0.1132], ["Si", 0.6667, 1.0, 0.1132], ["Si", 0.8333, 0.3333, 0.1132], ["Si", 0.0, 0.6667, 0.1132], ["Si", 0.0, 0.1667, 0.1132], ["C", 0.1667, 0.6667, 0.1274], ["C", 0.3333, 0.0, 0.1274], ["C", 0.1667, 0.1667, 0.1274], ["C", 0.3333, 0.5, 0.1274], ["C", 0.5, 0.8333, 0.1274], ["C", 0.5, 0.3333, 0.1274], ["C", 0.6667, 0.6667, 0.1274], ["C", 0.8333, 0.0, 0.1274], ["C", 0.6667, 0.1667, 0.1274], ["C", 0.8333, 0.5, 0.1274], ["C", 0.0, 0.8333, 0.1274], ["C", 0.0, 0.3333, 0.1274], ["Si", 0.1667, 0.6667, 0.1698], ["Si", 0.3333, 0.0, 0.1698], ["Si", 0.1667, 0.1667, 0.1698], ["Si", 0.3333, 0.5, 0.1698], ["Si", 0.5, 0.8333, 0.1698], ["Si", 0.5, 0.3333, 0.1698], ["Si", 0.6667, 0.6667, 0.1698], ["Si", 0.8333, 0.0, 0.1698], ["Si", 0.6667, 0.1667, 0.1698], ["Si", 0.8333, 0.5, 0.1698], ["Si", 0.0, 0.8333, 0.1698], ["Si", 0.0, 0.3333, 0.1698], ["C", 1.0, 0.5, 0.1838], ["C", 0.1667, 0.8333, 0.1838], ["C", 0.0, 0.0, 0.1838], ["C", 0.1667, 0.3333, 0.1838], ["C", 0.3333, 0.6667, 0.1838], ["C", 0.3333, 0.1667, 0.1838], ["C", 0.5, 0.5, 0.1838], ["C", 0.6667, 0.8333, 0.1838], ["C", 0.5, 1.0, 0.1838], ["C", 0.6667, 0.3333, 0.1838], ["C", 0.8333, 0.6667, 0.1838], ["C", 0.8333, 0.1667, 0.1838], ["Si", 1.0, 0.5, 0.2264], ["Si", 0.1667, 0.8333, 0.2264], ["Si", 0.0, 0.0, 0.2264], ["Si", 0.1667, 0.3333, 0.2264], ["Si", 0.3333, 0.6667, 0.2264], ["Si", 0.3333, 0.1667, 0.2264], ["Si", 0.5, 0.5, 0.2264], ["Si", 0.6667, 0.8333, 0.2264], ["Si", 0.5, 1.0, 0.2264], ["Si", 0.6667, 0.3333, 0.2264], ["Si", 0.8333, 0.6667, 0.2264], ["Si", 0.8333, 0.1667, 0.2264], ["C", 0.1667, 0.6667, 0.2406], ["C", 0.3333, 0.0, 0.2406], ["C", 0.1667, 0.1667, 0.2406], ["C", 0.3333, 0.5, 0.2406], ["C", 0.5, 0.8333, 0.2406], ["C", 0.5, 0.3333, 0.2406], ["C", 0.6667, 0.6667, 0.2406], ["C", 0.8333, 0.0, 0.2406], ["C", 0.6667, 0.1667, 0.2406], ["C", 0.8333, 0.5, 0.2406], ["C", 0.0, 0.8333, 0.2406], ["C", 0.0, 0.3333, 0.2406], ["H", 0.1667, 0.6667, 0.2646], ["H", 0.3333, 0.0, 0.2646], ["H", 0.1667, 0.1667, 0.2646], ["H", 0.3333, 0.5, 0.2646], ["H", 0.5, 0.8333, 0.2646], ["H", 0.5, 0.3333, 0.2646], ["H", 0.6667, 0.6667, 0.2646], ["H", 0.8333, 0.0, 0.2646], ["H", 0.6667, 0.1667, 0.2646], ["H", 0.8333, 0.5, 0.2646], ["H", 0.0, 0.8333, 0.2646], ["H", 0.0, 0.3333, 0.2646], ["O", 0.6168, 0.945, 0.869], ["Sc", 0.6265, 0.1635, 0.9346], ["Si", 0.4881, 0.6542, 0.9505], ["O", 0.2102, 0.0364, 0.7068], ["Sc", 0.8051, 0.5048, 0.9365], ["O", 0.0237, 0.2984, 0.7824], ["O", 0.4906, 0.5138, 0.9643], ["Sc", 0.0694, 0.7014, 0.7752], ["O", 0.6949, 0.8344, 0.6542], ["O", 0.8996, 0.875, 0.7016], ["O", 0.8091, 0.3336, 0.911], ["O", 0.5111, 0.0834, 0.7101], ["Sc", 0.9961, 0.1246, 0.8048], ["O", 0.1554, 0.8225, 0.9622], ["Sc", 0.0396, 0.8584, 0.84], ["O", 0.5583, 0.4595, 0.797], ["O", 0.721, 0.9533, 0.7063], ["Sc", 0.1626, 0.1741, 0.8695], ["O", 0.7474, 0.2402, 0.7732], ["O", 0.9762, 0.4942, 0.6513], ["O", 0.2497, 0.0753, 0.8462], ["O", 0.0132, 0.006, 0.9616], ["Sc", 0.2021, 0.0087, 0.7538], ["Sc", 0.4505, 0.2601, 0.8239], ["O", 0.0997, 0.2677, 0.8386], ["O", 0.676, 0.5009, 0.9028], ["Si", 0.4186, 0.9347, 0.801], ["Sc", 0.9292, 0.0377, 0.7323], ["O", 0.6946, 0.3684, 0.6536], ["O", 0.8262, 0.2828, 0.7079], ["O", 0.39, 0.7838, 0.8171], ["Sc", 0.1669, 0.6685, 0.9314], ["O", 0.0586, 0.8039, 0.7396], ["O", 0.2011, 0.8081, 0.8517], ["O", 0.9861, 0.8098, 0.7986], ["O", 0.6507, 0.6541, 0.6998], ["Sc", 0.8032, 0.4826, 0.8713], ["O", 0.6595, 0.7421, 0.8056], ["O", 0.3412, 0.4852, 0.7716], ["O", 0.3886, 0.401, 0.709], ["O", 0.1641, 0.8508, 0.653], ["Sc", 0.0115, 0.8437, 0.9362], ["O", 0.1433, 0.0012, 0.9052], ["O", 0.631, 0.3805, 0.7373], ["O", 0.9404, 0.9766, 0.8431], ["O", 0.4853, 0.5111, 0.6543], ["O", 0.5194, 0.117, 0.8939], ["Sc", 0.7732, 0.6351, 0.8049], ["Sc", 0.3502, 0.9995, 0.6797], ["O", 0.4307, 0.6675, 0.6979], ["Sc", 0.1953, 0.1891, 0.6804], ["O", 0.4854, 0.0691, 0.8244], ["Sc", 0.0445, 0.8037, 0.696], ["Sc", 0.07, 0.3883, 0.8695], ["O", 0.1617, 0.3329, 0.6527], ["O", 0.2746, 0.8982, 0.7825], ["O", 0.1063, 0.5977, 0.812], ["Si", 0.8411, 0.5145, 0.6653], ["Sc", 0.004, 0.3351, 0.6815], ["O", 0.5042, 0.0071, 0.9628], ["Sc", 0.4559, 0.5641, 0.8158], ["Sc", 0.6791, 0.099, 0.6866], ["O", 0.9933, 0.4994, 0.9621], ["Sc", 0.9827, 0.3202, 0.9335], ["O", 0.7625, 0.084, 0.8192], ["Sc", 0.4504, 0.7564, 0.8831], ["Sc", 0.6544, 0.1509, 0.8571], ["O", 0.3428, 0.1672, 0.6534], ["Sc", 0.157, 0.4143, 0.7481], ["Si", 0.7369, 0.825, 0.6894], ["O", 0.3222, 0.8171, 0.9048], ["O", 0.3938, 0.1931, 0.7691], ["Si", 0.2813, 0.6627, 0.6884], ["O", 0.8379, 0.1789, 0.6529], ["O", 0.8533, 0.5297, 0.7811], ["O", 0.0636, 0.2257, 0.7115], ["O", 0.8145, 0.1724, 0.9611], ["O", 0.0349, 0.0349, 0.6535], ["O", 0.33, 0.1727, 0.9628], ["Sc", 0.493, 0.4791, 0.8857], ["O", 0.5533, 0.6678, 0.8586], ["O", 0.8913, 0.5713, 0.6989], ["Si", 0.2317, 0.6914, 0.8354], ["O", 0.3928, 0.3875, 0.8445], ["O", 0.0328, 0.2202, 0.9003], ["O", 0.2658, 0.5897, 0.8564], ["O", 0.319, 0.3019, 0.901], ["O", 0.6603, 0.3321, 0.9631], ["O", 0.4772, 0.6369, 0.9149], ["Si", 0.4813, 0.5491, 0.69], ["Sc", 0.556, 0.1795, 0.7489], ["O", 0.0802, 0.0842, 0.7658], ["O", 0.9821, 0.6665, 0.9131], ["O", 0.6311, 0.8006, 0.9627], ["O", 0.8117, 0.0202, 0.7679], ["O", 0.0489, 0.5193, 0.7541], ["O", 0.1203, 0.496, 0.9089], ["O", 0.5462, 0.9826, 0.7752], ["O", 0.6291, 0.3316, 0.8484], ["O", 0.2609, 0.7946, 0.6994], ["O", 0.8368, 0.6782, 0.9631], ["Sc", 0.4648, 0.4027, 0.7549], ["O", 0.3424, 0.6604, 0.9632], ["Sc", 0.1955, 0.1891, 0.9356], ["Sc", 0.7192, 0.8697, 0.8421], ["Sc", 0.931, 0.4007, 0.8008], ["O", 0.5152, 0.0118, 0.6529], ["O", 0.2966, 0.6608, 0.6518], ["O", 0.1577, 0.51, 0.7022], ["Si", 0.7202, 0.0806, 0.7839], ["Sc", 0.3099, 0.9822, 0.8848], ["O", 0.8472, 0.6585, 0.6507], ["Sc", 0.8436, 0.4443, 0.7365], ["O", 0.1469, 0.3211, 0.9624], ["O", 0.8914, 0.3677, 0.8481], ["O", 0.8523, 0.6585, 0.8469]]}, "structure_after_r2scan": {"lattice_angstrom": [[9.228, 5.328, 0.0], [-9.228, 5.328, 0.0], [0.0, 0.0, 44.482]], "sites_fractional": [["Si", 0.0006, 0.4998, 0.6137], ["Si", 0.1666, 0.8364, 0.6168], ["Si", 0.0081, 0.0074, 0.6176], ["Si", 0.1692, 0.3333, 0.616], ["Si", 0.3292, 0.6662, 0.6162], ["Si", 0.3377, 0.1667, 0.6164], ["Si", 0.4983, 0.5023, 0.6176], ["Si", 0.6747, 0.8339, 0.6176], ["Si", 0.505, 0.0012, 0.6161], ["Si", 0.6701, 0.3377, 0.6159], ["Si", 0.8382, 0.6692, 0.614], ["Si", 0.8357, 0.1678, 0.6162], ["C", 0.1657, 0.6689, 0.6017], ["C", 0.3369, 0.9999, 0.6023], ["C", 0.1729, 0.1698, 0.6017], ["C", 0.334, 0.502, 0.6024], ["C", 0.5037, 0.8321, 0.6038], ["C", 0.5026, 0.3368, 0.6033], ["C", 0.6679, 0.666, 0.6028], ["C", 0.8368, 0.0016, 0.6029], ["C", 0.6694, 0.1699, 0.6024], ["C", 0.8349, 0.501, 0.6004], ["C", 0.0019, 0.8377, 0.6021], ["C", 0.0024, 0.3337, 0.6018], ["Si", 0.1663, 0.6673, 0.5594], ["Si", 0.3336, 0.9998, 0.5598], ["Si", 0.1678, 0.1671, 0.5596], ["Si", 0.3334, 0.5001, 0.5598], ["Si", 0.5008, 0.8328, 0.5602], ["Si", 0.5002, 0.334, 0.56], ["Si", 0.6664, 0.6665, 0.5598], ["Si", 0.834, 0.0001, 0.56], ["Si", 0.667, 0.1674, 0.5596], ["Si", 0.8333, 0.4999, 0.5586], ["Si", 0.0006, 0.8346, 0.5596], ["Si", 0.0005, 0.333, 0.5593], ["C", 0.1667, 0.5, 0.5454], ["C", 0.3333, 0.8333, 0.5454], ["C", 0.1667, 1.0, 0.5454], ["C", 0.3333, 0.3333, 0.5454], ["C", 0.5, 0.6667, 0.5454], ["C", 0.5, 0.1667, 0.5454], ["C", 0.6667, 0.5, 0.5454], ["C", 0.8333, 0.8333, 0.5454], ["C", 0.6667, 1.0, 0.5454], ["C", 0.8333, 0.3333, 0.5454], ["C", 0.0, 0.6667, 0.5454], ["C", 0.0, 0.1667, 0.5454], ["Si", 0.1667, 0.5, 0.5029], ["Si", 0.3333, 0.8333, 0.5029], ["Si", 0.1667, 1.0, 0.5029], ["Si", 0.3333, 0.3333, 0.5029], ["Si", 0.5, 0.6667, 0.5029], ["Si", 0.5, 0.1667, 0.5029], ["Si", 0.6667, 0.5, 0.5029], ["Si", 0.8333, 0.8333, 0.5029], ["Si", 0.6667, 1.0, 0.5029], ["Si", 0.8333, 0.3333, 0.5029], ["Si", 0.0, 0.6667, 0.5029], ["Si", 0.0, 0.1667, 0.5029], ["C", 0.1667, 0.6667, 0.4887], ["C", 0.3333, 0.0, 0.4887], ["C", 0.1667, 0.1667, 0.4887], ["C", 0.3333, 0.5, 0.4887], ["C", 0.5, 0.8333, 0.4887], ["C", 0.5, 0.3333, 0.4887], ["C", 0.6667, 0.6667, 0.4887], ["C", 0.8333, 0.0, 0.4887], ["C", 0.6667, 0.1667, 0.4887], ["C", 0.8333, 0.5, 0.4887], ["C", 0.0, 0.8333, 0.4887], ["C", 0.0, 0.3333, 0.4887], ["Si", 0.1667, 0.6667, 0.4462], ["Si", 0.3333, 0.0, 0.4462], ["Si", 0.1667, 0.1667, 0.4462], ["Si", 0.3333, 0.5, 0.4462], ["Si", 0.5, 0.8333, 0.4462], ["Si", 0.5, 0.3333, 0.4462], ["Si", 0.6667, 0.6667, 0.4462], ["Si", 0.8333, 0.0, 0.4462], ["Si", 0.6667, 0.1667, 0.4462], ["Si", 0.8333, 0.5, 0.4462], ["Si", 0.0, 0.8333, 0.4462], ["Si", 0.0, 0.3333, 0.4462], ["C", 1.0, 0.5, 0.4322], ["C", 0.1667, 0.8333, 0.4322], ["C", 0.0, 0.0, 0.4322], ["C", 0.1667, 0.3333, 0.4322], ["C", 0.3333, 0.6667, 0.4322], ["C", 0.3333, 0.1667, 0.4322], ["C", 0.5, 0.5, 0.4322], ["C", 0.6667, 0.8333, 0.4322], ["C", 0.5, 1.0, 0.4322], ["C", 0.6667, 0.3333, 0.4322], ["C", 0.8333, 0.6667, 0.4322], ["C", 0.8333, 0.1667, 0.4322], ["Si", 1.0, 0.5, 0.3897], ["Si", 0.1667, 0.8333, 0.3897], ["Si", 0.0, 0.0, 0.3897], ["Si", 0.1667, 0.3333, 0.3897], ["Si", 0.3333, 0.6667, 0.3897], ["Si", 0.3333, 0.1667, 0.3897], ["Si", 0.5, 0.5, 0.3897], ["Si", 0.6667, 0.8333, 0.3897], ["Si", 0.5, 1.0, 0.3897], ["Si", 0.6667, 0.3333, 0.3897], ["Si", 0.8333, 0.6667, 0.3897], ["Si", 0.8333, 0.1667, 0.3897], ["C", 0.1667, 0.6667, 0.3755], ["C", 0.3333, 0.0, 0.3755], ["C", 0.1667, 0.1667, 0.3755], ["C", 0.3333, 0.5, 0.3755], ["C", 0.5, 0.8333, 0.3755], ["C", 0.5, 0.3333, 0.3755], ["C", 0.6667, 0.6667, 0.3755], ["C", 0.8333, 0.0, 0.3755], ["C", 0.6667, 0.1667, 0.3755], ["C", 0.8333, 0.5, 0.3755], ["C", 0.0, 0.8333, 0.3755], ["C", 0.0, 0.3333, 0.3755], ["H", 0.1667, 0.6667, 0.3514], ["H", 0.3333, 0.0, 0.3514], ["H", 0.1667, 0.1667, 0.3514], ["H", 0.3333, 0.5, 0.3514], ["H", 0.5, 0.8333, 0.3514], ["H", 0.5, 0.3333, 0.3514], ["H", 0.6667, 0.6667, 0.3514], ["H", 0.8333, 0.0, 0.3514], ["H", 0.6667, 0.1667, 0.3514], ["H", 0.8333, 0.5, 0.3514], ["H", 0.0, 0.8333, 0.3514], ["H", 0.0, 0.3333, 0.3514], ["Si", 0.9962, 0.4966, 0.9995], ["Si", 0.1651, 0.8313, 0.9996], ["Si", 0.0006, 0.9999, 0.9988], ["Si", 0.1611, 0.3286, 0.9997], ["Si", 0.3313, 0.6635, 0.0014], ["Si", 0.3314, 0.165, 0.9995], ["Si", 0.4965, 0.4966, 0.0017], ["Si", 0.6605, 0.828, 0.9999], ["Si", 0.4971, 0.9986, 0.9993], ["Si", 0.6626, 0.3302, 0.0003], ["Si", 0.8315, 0.6672, 0.0002], ["Si", 0.8257, 0.1638, 0.9984], ["C", 0.1643, 0.6638, 0.0134], ["C", 0.3306, 0.9977, 0.0136], ["C", 0.1645, 0.1651, 0.0141], ["C", 0.3286, 0.4959, 0.0146], ["C", 0.4971, 0.8317, 0.0143], ["C", 0.4977, 0.3314, 0.0142], ["C", 0.6647, 0.6648, 0.0146], ["C", 0.8299, 0.9972, 0.0118], ["C", 0.6632, 0.1647, 0.0143], ["C", 0.831, 0.4989, 0.0136], ["C", 0.999, 0.833, 0.0138], ["C", 0.9951, 0.3298, 0.0134], ["Si", 0.1663, 0.6661, 0.0564], ["Si", 0.3327, 0.9996, 0.0561], ["Si", 0.1662, 0.1662, 0.0563], ["Si", 0.332, 0.4988, 0.0568], ["Si", 0.4996, 0.8334, 0.0566], ["Si", 0.4996, 0.3328, 0.0566], ["Si", 0.6667, 0.6665, 0.0568], ["Si", 0.8327, 0.9995, 0.0557], ["Si", 0.6662, 0.1663, 0.0564], ["Si", 0.8329, 0.4996, 0.0563], ["Si", 0.0001, 0.8337, 0.0563], ["Si", 0.9987, 0.3324, 0.0561], ["C", 0.1667, 0.5, 0.0706], ["C", 0.3333, 0.8333, 0.0706], ["C", 0.1667, 1.0, 0.0706], ["C", 0.3333, 0.3333, 0.0706], ["C", 0.5, 0.6667, 0.0706], ["C", 0.5, 0.1667, 0.0706], ["C", 0.6667, 0.5, 0.0706], ["C", 0.8333, 0.8333, 0.0706], ["C", 0.6667, 1.0, 0.0706], ["C", 0.8333, 0.3333, 0.0706], ["C", 0.0, 0.6667, 0.0706], ["C", 0.0, 0.1667, 0.0706], ["Si", 0.1667, 0.5, 0.1132], ["Si", 0.3333, 0.8333, 0.1132], ["Si", 0.1667, 1.0, 0.1132], ["Si", 0.3333, 0.3333, 0.1132], ["Si", 0.5, 0.6667, 0.1132], ["Si", 0.5, 0.1667, 0.1132], ["Si", 0.6667, 0.5, 0.1132], ["Si", 0.8333, 0.8333, 0.1132], ["Si", 0.6667, 1.0, 0.1132], ["Si", 0.8333, 0.3333, 0.1132], ["Si", 0.0, 0.6667, 0.1132], ["Si", 0.0, 0.1667, 0.1132], ["C", 0.1667, 0.6667, 0.1274], ["C", 0.3333, 0.0, 0.1274], ["C", 0.1667, 0.1667, 0.1274], ["C", 0.3333, 0.5, 0.1274], ["C", 0.5, 0.8333, 0.1274], ["C", 0.5, 0.3333, 0.1274], ["C", 0.6667, 0.6667, 0.1274], ["C", 0.8333, 0.0, 0.1274], ["C", 0.6667, 0.1667, 0.1274], ["C", 0.8333, 0.5, 0.1274], ["C", 0.0, 0.8333, 0.1274], ["C", 0.0, 0.3333, 0.1274], ["Si", 0.1667, 0.6667, 0.1698], ["Si", 0.3333, 0.0, 0.1698], ["Si", 0.1667, 0.1667, 0.1698], ["Si", 0.3333, 0.5, 0.1698], ["Si", 0.5, 0.8333, 0.1698], ["Si", 0.5, 0.3333, 0.1698], ["Si", 0.6667, 0.6667, 0.1698], ["Si", 0.8333, 0.0, 0.1698], ["Si", 0.6667, 0.1667, 0.1698], ["Si", 0.8333, 0.5, 0.1698], ["Si", 0.0, 0.8333, 0.1698], ["Si", 0.0, 0.3333, 0.1698], ["C", 1.0, 0.5, 0.1838], ["C", 0.1667, 0.8333, 0.1838], ["C", 0.0, 0.0, 0.1838], ["C", 0.1667, 0.3333, 0.1838], ["C", 0.3333, 0.6667, 0.1838], ["C", 0.3333, 0.1667, 0.1838], ["C", 0.5, 0.5, 0.1838], ["C", 0.6667, 0.8333, 0.1838], ["C", 0.5, 1.0, 0.1838], ["C", 0.6667, 0.3333, 0.1838], ["C", 0.8333, 0.6667, 0.1838], ["C", 0.8333, 0.1667, 0.1838], ["Si", 1.0, 0.5, 0.2264], ["Si", 0.1667, 0.8333, 0.2264], ["Si", 0.0, 0.0, 0.2264], ["Si", 0.1667, 0.3333, 0.2264], ["Si", 0.3333, 0.6667, 0.2264], ["Si", 0.3333, 0.1667, 0.2264], ["Si", 0.5, 0.5, 0.2264], ["Si", 0.6667, 0.8333, 0.2264], ["Si", 0.5, 1.0, 0.2264], ["Si", 0.6667, 0.3333, 0.2264], ["Si", 0.8333, 0.6667, 0.2264], ["Si", 0.8333, 0.1667, 0.2264], ["C", 0.1667, 0.6667, 0.2406], ["C", 0.3333, 0.0, 0.2406], ["C", 0.1667, 0.1667, 0.2406], ["C", 0.3333, 0.5, 0.2406], ["C", 0.5, 0.8333, 0.2406], ["C", 0.5, 0.3333, 0.2406], ["C", 0.6667, 0.6667, 0.2406], ["C", 0.8333, 0.0, 0.2406], ["C", 0.6667, 0.1667, 0.2406], ["C", 0.8333, 0.5, 0.2406], ["C", 0.0, 0.8333, 0.2406], ["C", 0.0, 0.3333, 0.2406], ["H", 0.1667, 0.6667, 0.2646], ["H", 0.3333, 0.0, 0.2646], ["H", 0.1667, 0.1667, 0.2646], ["H", 0.3333, 0.5, 0.2646], ["H", 0.5, 0.8333, 0.2646], ["H", 0.5, 0.3333, 0.2646], ["H", 0.6667, 0.6667, 0.2646], ["H", 0.8333, 0.0, 0.2646], ["H", 0.6667, 0.1667, 0.2646], ["H", 0.8333, 0.5, 0.2646], ["H", 0.0, 0.8333, 0.2646], ["H", 0.0, 0.3333, 0.2646], ["O", 0.6299, 0.9354, 0.8699], ["Sc", 0.631, 0.1589, 0.9354], ["Si", 0.4889, 0.6505, 0.9507], ["O", 0.2105, 0.0269, 0.7068], ["Sc", 0.8068, 0.5008, 0.9365], ["O", 0.0359, 0.2847, 0.7832], ["O", 0.491, 0.5108, 0.9648], ["Sc", 0.0802, 0.6873, 0.7749], ["O", 0.6957, 0.8311, 0.6545], ["O", 0.9039, 0.8636, 0.7012], ["O", 0.8126, 0.3299, 0.9115], ["O", 0.513, 0.0697, 0.7107], ["Sc", 0.0077, 0.1102, 0.8051], ["O", 0.1571, 0.8176, 0.9625], ["Sc", 0.0481, 0.8379, 0.8401], ["O", 0.5702, 0.4484, 0.7962], ["O", 0.7285, 0.9453, 0.707], ["Sc", 0.1512, 0.1429, 0.8711], ["O", 0.7578, 0.2237, 0.7741], ["O", 0.9761, 0.4882, 0.6514], ["O", 0.2608, 0.0654, 0.8478], ["O", 0.0153, 0.0025, 0.9618], ["Sc", 0.2127, 0.996, 0.7534], ["Sc", 0.4591, 0.2476, 0.8242], ["O", 0.1085, 0.2494, 0.8395], ["O", 0.6783, 0.4898, 0.9018], ["Si", 0.428, 0.919, 0.801], ["Sc", 0.9394, 0.0253, 0.7324], ["O", 0.6939, 0.3647, 0.6536], ["O", 0.8269, 0.2687, 0.7084], ["O", 0.3995, 0.7685, 0.8175], ["Sc", 0.1687, 0.6619, 0.9314], ["O", 0.0657, 0.7907, 0.7395], ["O", 0.2142, 0.7973, 0.8519], ["O", 0.9966, 0.7959, 0.7986], ["O", 0.6529, 0.6474, 0.6996], ["Sc", 0.8077, 0.4637, 0.8717], ["O", 0.6739, 0.7315, 0.8063], ["O", 0.3495, 0.4702, 0.7721], ["O", 0.3944, 0.3939, 0.7095], ["O", 0.1665, 0.8461, 0.6533], ["Sc", 0.0129, 0.838, 0.937], ["O", 0.1494, 0.9927, 0.9063], ["O", 0.6405, 0.3666, 0.7382], ["O", 0.9526, 0.9602, 0.8451], ["O", 0.4854, 0.505, 0.6544], ["O", 0.5287, 0.1057, 0.8938], ["Sc", 0.7842, 0.6214, 0.8046], ["Sc", 0.353, 0.9935, 0.6799], ["O", 0.4297, 0.6566, 0.6987], ["Sc", 0.1934, 0.1781, 0.6796], ["O", 0.4937, 0.0526, 0.8245], ["Sc", 0.0485, 0.7919, 0.6959], ["Sc", 0.0818, 0.3753, 0.87], ["O", 0.1625, 0.3262, 0.6529], ["O", 0.2845, 0.8828, 0.7824], ["O", 0.1147, 0.5855, 0.8125], ["Si", 0.8411, 0.5084, 0.6652], ["Sc", 0.0045, 0.3255, 0.6814], ["O", 0.5039, 0.0047, 0.9631], ["Sc", 0.4694, 0.5539, 0.8151], ["Sc", 0.6805, 0.0857, 0.6865], ["O", 0.9951, 0.4954, 0.9622], ["Sc", 0.984, 0.3144, 0.934], ["O", 0.7727, 0.0659, 0.8195], ["Sc", 0.4581, 0.7498, 0.8831], ["Sc", 0.6635, 0.1357, 0.8569], ["O", 0.3434, 0.1612, 0.6534], ["Sc", 0.166, 0.399, 0.7482], ["Si", 0.7417, 0.8178, 0.6891], ["O", 0.3284, 0.8077, 0.9053], ["O", 0.404, 0.1792, 0.7692], ["Si", 0.2824, 0.6542, 0.6884], ["O", 0.8376, 0.1733, 0.653], ["O", 0.8639, 0.5154, 0.781], ["O", 0.0672, 0.2164, 0.7118], ["O", 0.8145, 0.1687, 0.9615], ["O", 0.0318, 0.0286, 0.6535], ["O", 0.3329, 0.1719, 0.9633], ["Sc", 0.4946, 0.4697, 0.8856], ["O", 0.5608, 0.6602, 0.859], ["O", 0.8911, 0.5603, 0.699], ["Si", 0.2411, 0.6776, 0.8357], ["O", 0.4134, 0.3851, 0.8436], ["O", 0.0335, 0.2079, 0.9017], ["O", 0.2734, 0.5768, 0.8573], ["O", 0.3162, 0.2915, 0.8999], ["O", 0.6624, 0.3298, 0.9632], ["O", 0.4804, 0.6304, 0.9152], ["Si", 0.4833, 0.5413, 0.6901], ["Sc", 0.5673, 0.1656, 0.7495], ["O", 0.092, 0.0727, 0.7657], ["O", 0.9855, 0.6624, 0.9136], ["O", 0.6306, 0.7976, 0.963], ["O", 0.8234, 0.0049, 0.7682], ["O", 0.057, 0.5021, 0.7549], ["O", 0.1198, 0.4872, 0.9088], ["O", 0.5566, 0.9656, 0.7756], ["O", 0.6389, 0.3147, 0.8477], ["O", 0.264, 0.7873, 0.6995], ["O", 0.837, 0.6734, 0.9632], ["Sc", 0.4745, 0.389, 0.7549], ["O", 0.3429, 0.6563, 0.9633], ["Sc", 0.1983, 0.186, 0.9361], ["Sc", 0.7293, 0.8556, 0.8432], ["Sc", 0.9406, 0.3869, 0.8009], ["O", 0.5164, 0.0074, 0.653], ["O", 0.2996, 0.6562, 0.652], ["O", 0.1559, 0.5018, 0.7017], ["Si", 0.7302, 0.0634, 0.7843], ["Sc", 0.3189, 0.9745, 0.8856], ["O", 0.8497, 0.6543, 0.6511], ["Sc", 0.8525, 0.4336, 0.7363], ["O", 0.1483, 0.3176, 0.9626], ["O", 0.9017, 0.3516, 0.8486], ["O", 0.8627, 0.641, 0.8465]]}, "definitions": "The barrier for holes is the channel's valence edge less the insulator's, and that for electrons is the insulator's conduction edge less the channel's. By our own rule, the glass's valence edge passes over one filled level for every 20 anions, which in oxides usually puts it 0.2 to 0.7 eV under the highest, and with nitrogen can put it further. Its conduction edge passes over up to as many empty levels that are spread over fewer than ten atoms.", "run_times": ["r²SCAN and HSE06 on the channel's crystal (8 atoms): 8 s on 16 vCPUs (Intel Xeon).", "melt, quench and vibrations of the glass with PET-MAD, 6 runs (104 atoms): 2,207 to 3,698 s each on 4 vCPUs (AMD EPYC).", "r²SCAN relaxation of the glass in the DFT code, 6 runs (104 atoms): 106 to 353 s each on 16 vCPUs (AMD EPYC, Intel Xeon).", "levels of the glass in the DFT code, once with HSE06 and twice with dielectric-dependent PBE0, 6 runs (104 atoms): 241 to 476 s each on 16 vCPUs (AMD EPYC, Intel Xeon).", "melt and quench of the insulator on the channel with PET-MAD, 10 runs (284 atoms): 1,145 to 1,825 s each on 16 vCPUs (AMD EPYC, Intel Xeon).", "r²SCAN relaxation of the stack in the DFT code, 10 runs (380 atoms): 233 to 642 s each on 16 vCPUs (Intel Xeon)."]}